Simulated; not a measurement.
{"formula": "Na4IrO5", "space_group": "P-1", "property": "refractive index and optical absorption", "method": {"name": "r²SCAN by independent particles, moved to HSE06's gap, without excitons, local fields, phonons or spin–orbit coupling", "program": "dft", "known_error": "We have no test on magnets, and in our tests on 54 other crystals with direct gaps over 1.2 eV, it missed the refractive index measured below the gap by 3% on average."}, "notes": ["Spin–orbit coupling, which is left out, may change the gap and this spectrum.", "The onsets share the error of HSE06's gap. In our one test on a magnet of a 4d or 5d metal HSE06's gap was about 2 eV wider than the measured one, and in 44 magnetic insulators of 3d metals it missed by 0.7 eV on average.", "The remaining notes are on the crystal's structure and ground state.", "With spin–orbit coupling a gap in r²SCAN is usually too narrow, so it needn't be nearer the real one than the gap without.", "The magnetic orders were compared without spin–orbit coupling, which is strong on Ir, and can change which is lowest.", "r²SCAN can choose the wrong magnetic order, or give one to a crystal that really has none."], "caution": "Some of these results are doubtful; see the notes after them.", "structure": {"cell": {"a": 5.617, "b": 5.631, "c": 8.433, "alpha": 109.2, "beta": 101.54, "gamma": 102}, "sites": [["Na", "1a", 0, 0, 0], ["Na", "1f", 0.5, 0, 0.5], ["Na", "2i", 0.0853, 0.198, 0.7041], ["Na", "2i", 0.202, 0.4001, 0.4008], ["Na", "2i", 0.2918, 0.5827, 0.0967], ["Ir", "2i", 0.3971, 0.8013, 0.7979], ["O", "2i", 0.1001, 0.6275, 0.8439], ["O", "2i", 0.1891, 0.8169, 0.5956], ["O", "2i", 0.3028, 0.0198, 0.2422], ["O", "2i", 0.3856, 0.1572, 0.9626], ["O", "2i", 0.4412, 0.4705, 0.6823]], "relaxed_in": "r²SCAN", "starting_structure": "a guess, made by putting other elements into another crystal's structure, and relaxing or resizing it with learned potentials"}, "values": {"refractive_index_at_long_wavelengths": 2.2, "electronic_permittivity": 4.83, "refractive_index_at_589_nm": 2.59, "refractive_index_at_589_nm_by_polarisation": {"at 18° from b": 2.4, "at 28° from c": 2.62, "at 50° from a": 2.73}, "birefringence_at_long_wavelengths": 0.185, "birefringence_at_589_nm": 0.334, "abbe_number": null, "onset_of_direct_absorption_at_1_per_μm_eV": 2.26, "onset_above_band_gap_eV": 0.03, "onset_of_direct_absorption_at_10_per_μm_eV": 2.32, "direct_absorption_at_589_nm_per_μm": 0, "efficiency_of_an_ideal_solar_cell_0.5_μm_thick_by_direct_absorption_percent": 17.0}, "ground_state": {"method": "r²SCAN", "program": "dft", "energy_above_hull_meV_per_atom": 0, "magnetic_order": "antiferromagnetic"}, "notes_on_the_results": {"notes": ["Every transition is moved up by 1.23 eV, which makes the least direct gap 2.26 eV, as in HSE06. The band gap in HSE06 is 2.23 eV, and without phonons nothing is absorbed between the two.", "The transition across r²SCAN's least direct gap is weak: its Kane energy 2|p|²/m is 0.01 eV, as a mean over polarisations. No transition at that point up to 3.0 eV higher has a mean Kane energy of 1 eV. But absorption is strong just above that gap, so the transition across the least direct gap doesn't describe the edge.", "Up to 9 eV, the mean ε₂, smoothed by 0.1 eV, has peaks of 4.3 at 2.7 eV, 9.9 at 3.8 eV and 5.7 at 8.4 eV.", "The mean index rises by 0.2601 from 656 to 486 nm, for an Abbe number of 6.1, which doesn't count, since the crystal absorbs at or near those wavelengths.", "Sunlight (AM1.5G) offers 10.0 mA/cm² above the band gap of 2.23 eV, of which a film 500 nm thick on a mirror, with no reflection at its front, absorbs 9.6. With only the radiative loss of a perfect absorber with that gap, a film's efficiency would be 17.0%. That is as uncertain as the absorption near the edge.", "The shift exceeds the gap that it corrects, so the strength of the absorption near the edge is uncertain. Where that absorption is strong, the index is uncertain too, even at long wavelengths. In a magnet one shift for all transitions is crude, and those within an ion's own shell, which colour many such crystals, are missing. If p, d or f levels of Ir form a band edge, spin–orbit coupling mixes them, which can brighten a weak or forbidden transition, though not one that parity forbids.", "The remaining notes are on the crystal's structure and ground state.", "The ground state's band edges weren't searched for again with spin–orbit coupling, so its gap with that may be too wide.", "Without a U, the gap in r²SCAN of a compound with moments on an open d shell can be several times too narrow."]}, "run_times": {"this_property": ["HSE06 single point with band energies (40 atoms, 18 k-points, bands at 9 k-points, spin-polarised): 59 s on 32 vCPUs (AMD EPYC).", "r²SCAN single point with independent-particle optics (40 atoms, 96 k-points, 24-point k-mesh for the optics, 293 bands, k·p interpolation between the k-points, spin-polarised): 95 s on 16 vCPUs (AMD EPYC).", "r²SCAN single point with independent-particle optics (40 atoms, 96 k-points, 1 k-point for the optics, 70 empty bands, spin-polarised): 41 s on 16 vCPUs (AMD EPYC).", "Together these used 68 vCPU-minutes."]}}